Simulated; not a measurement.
{"formula": "Sc2ZnAl2", "space_group": "C2/m", "property": "magnetic ground state among collinear orders", "method": {"name": "r²SCAN", "program": "dft", "known_error": "On metals with no moment on V to Ni or in an f shell in our tests, it told rightly whether a magnet has a net moment or is an antiferromagnet in 4 of 7, gave moments to 7 of 18 that have no magnetic order, and made weak magnets' moments several times too large. Its competing phases and elements may have used any of our builds. Put on one zero, their energies agreed within 0.13 meV per atom in nine of ten, but about one magnetic run in fifty ended in another state."}, "notes": ["The moments are spins alone, and a site's is that within a sphere whose radius is about 0.4 of its atom's shortest bond.", "A label such as Sc2 counts that element's sites, in the structure's order."], "caution": "Some of these results are doubtful; see the notes after them.", "values": {"magnetic_order": "antiferromagnetic", "kind_of_order_is_decided_in_this_method": false, "net_moment_μB_per_formula_unit": 0.0, "site_moments_μB": {"Sc2": [0.16, -0.16]}, "list_of_orders": [{"order": "the ground state's order (spins opposed in all of the Sc2–Sc2 pairs at 7.73 Å)", "energy_meV_per_magnetic_atom": -5.5}, {"order": "parallel spins (0.1 μB on Sc)", "energy_meV_per_magnetic_atom": -4.8}, {"order": "no moments", "energy_meV_per_magnetic_atom": 0}]}, "structure": {"cell": {"a": 10.101, "b": 4.306, "c": 9.662, "beta": 114.6}, "sites": [["Sc", "4i", 0.0264, 0, 0.3396], ["Sc", "4i", 0.1732, 0, 0.0892], ["Zn", "4i", 0.273, 0, 0.6633], ["Al", "4i", 0.3594, 0, 0.4216], ["Al", "4i", 0.4756, 0, 0.1246]], "relaxed_in": "r²SCAN", "starting_structure": "a calculated one from the Alexandria database"}, "ground_state": {"method": "r²SCAN", "program": "dft", "energy_above_hull_meV_per_atom": 52}, "notes_on_the_results": {"notes": ["By their coarse meshes of k-points, the list's energies can be several meV off.", "The magnetic order is undecided, since the lowest states are too close to rank with confidence. One of them has a net moment of 0.4 μB per formula unit, and the values are for another. Spins are parallel out to 7.49 Å, and opposed in all of the Sc2–Sc2 pairs at 7.73 Å and in all at 7.94 Å. The spins form (001) layers 1.6 to 7.2 Å apart, two up and two down. Only some starts reach its moments, and DFT often gives such a metal moments that the real one lacks, so this one's may not be real.", "This is the lowest state found from 12 collinear starts. The list's distances and energies, per magnetic atom, are from rougher runs with fewer k-points, on the structure relaxed from parallel spins. With the full k-points, and relaxed only where that promised a gain, this state lies 1.9 meV per magnetic atom below parallel spins. Relaxing this order promised next to no gain, so its structure is the one to which the parallel start relaxed. The atoms that count as magnetic here are half of the Sc."]}}